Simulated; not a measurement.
{"formula": "Zr4RhCu", "space_group": "Cmmm", "property": "electric field gradients and quadrupole couplings", "method": {"name": "r²SCAN", "program": "dft", "known_error": "In our tests on 74 crystals, 83 quadrupole couplings of various elements lay typically 10% from the measured ones, and within 25% four times in five, though small ones can be far off."}, "notes": ["The gradients are for atoms at rest. Vzz is the tensor's principal value of largest size. A coupling is the size of eQVzz/h, for the isotope's tabulated quadrupole moment Q (Stone, IAEA, INDC(NDS)-0833, 2021). A site's number counts its element's sites in the structure's order."], "caution": "Some of these results are doubtful; see the notes after them.", "structure": {"cell": {"a": 4.627, "b": 10.783, "c": 4.641}, "sites": [["Zr", "4i", 0, 0.3466, 0], ["Zr", "4j", 0, 0.1538, 0.5], ["Rh", "2a", 0, 0, 0], ["Cu", "2c", 0.5, 0, 0.5]], "relaxed_in": "r²SCAN", "starting_structure": "a calculated one from the Open Quantum Materials Database"}, "values": {"sites": {"Zr1": {"Vzz_1e21_V_per_m2": 2.8, "asymmetry": 0.48, "isotope": "91Zr", "quadrupole_coupling_size_MHz": 11.9, "highest_NQR_line_MHz": 3.44}, "Zr2": {"Vzz_1e21_V_per_m2": 2.24, "asymmetry": 0.89, "isotope": "91Zr", "quadrupole_coupling_size_MHz": 9.52, "highest_NQR_line_MHz": 2.56}, "Rh": {"Vzz_1e21_V_per_m2": -1.28, "asymmetry": 0.67}, "Cu": {"Vzz_1e21_V_per_m2": -4.21, "asymmetry": 0.09, "Vzz_axis": "along b", "isotope": "63Cu", "quadrupole_coupling_size_MHz": 22.4, "highest_NQR_line_MHz": 11.2}}}, "ground_state": {"method": "r²SCAN", "program": "dft", "energy_above_hull_meV_per_atom": 15, "magnetic_order": "none"}, "notes_on_the_results": {"notes": ["By Löwdin's projections, Cu's d orbitals hold 9.68 electrons, and dxy + dx²−y² − (dxz + dyz)/2 − dz² is −0.02, with z along the axis of Vzz. These counts move charge from anions to cations, so they compare only between sites with like neighbours, and to about 0.03 electron. A positive imbalance makes Vzz more positive, but uneven p orbitals, which aren't counted, often outweigh it.", "At Zr1, Zr2 and Rh, a coarser mesh of k-points may change the gradient by up to a quarter, or by 0.04 × 10²¹ V/m² where it is small.", "Where the asymmetry is near 1, Vzz's sign and axis say little.", "The remaining notes are on the crystal's structure and ground state.", "The crystal lies 15 meV per atom above another structure of this formula, one from our own calculations in space group P4/nbm."]}, "run_times": {"this_property": ["r²SCAN single point with electric field gradients (6 atoms, 3,456 k-points): 23 s on 16 vCPUs (AMD EPYC).", "r²SCAN single point with electric field gradients (6 atoms, 1,600 k-points): 33 s on 4 vCPUs (AMD EPYC).", "r²SCAN single point (6 atoms, 864 k-points): 24 s on 4 vCPUs (AMD EPYC).", "Together these used 9.9 vCPU-minutes."]}}